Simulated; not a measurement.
{"formula": "Ca4Ni3C5", "space_group": "C2/m", "property": "dilute substitutional solute", "of": {"solute": "Si"}, "method": {"name": "r²SCAN supercell, relaxed in a fixed cell and corrected for its strain", "program": "dft", "known_error": "In pure non-magnetic metals, plain r²SCAN missed 22 measured heats of solution by 0.13 eV on average and up to 0.5, 32 changes of volume by 0.6 Å³ and up to 3.8, with transition metals' the worst, and 18 bindings with a vacancy by 0.07 eV and up to 0.2, and all three heats at saturation were 0.3 to 0.7 eV too high; no compound was checked."}, "notes": ["One atom of Si took the place of one of C or Ni or Ca in a supercell of 60 atoms that repeats every 9.7 Å, and the atoms were relaxed in the fixed cell. Each of seven unlike sites was calculated.", "An element's sites are numbered in the order in which the structure lists them."], "values": {"replaces": "C", "site": ["C", "2b", 0, 0.5, 0], "heat_of_solution_from_its_element_eV": 0.34, "chemical_potential_of_the_replaced_atom_for_that_heat_from_its_element_eV": -0.49, "heat_of_solution_at_saturation_eV": 1.99, "change_of_volume_Å3_per_solute_atom": 11.2}, "structure": {"cell": {"a": 11.049, "b": 3.744, "c": 9.743, "beta": 112.56}, "sites": [["Ca", "4i", 0.1001, 0, 0.3983], ["Ca", "4i", 0.2555, 0, 0.8368], ["Ni", "2a", 0, 0, 0], ["Ni", "4i", 0.4589, 0, 0.163], ["C", "2b", 0, 0.5, 0], ["C", "4i", 0.3277, 0, 0.3888], ["C", "4i", 0.3983, 0, 0.3095]], "relaxed_in": "r²SCAN", "starting_structure": "a calculated one from the Materials Project"}, "ground_state": {"method": "r²SCAN", "program": "dft", "energy_above_hull_meV_per_atom": 0, "magnetic_order": "none"}, "notes_on_the_results": {"notes": ["Its heat of solution on C1 is 0.34 eV, counted from Si (space group Fd-3m). That is for the growth of the host that favours the solute most, with a chemical potential, counted from the element at 0 K, of −0.49 eV for C, in equilibrium with solid Ca₄Ni₃ from our own calculations. The heat would be 0.61 eV on Ni1, 1.00 eV on C2, 1.30 eV on Ni2, 1.35 eV on C3, 1.88 eV on Ca1 and 2.46 eV on Ca2, in the growth that favours each. So those differences needn't be site preferences. The Si prefers the site of C1 to that of Ni1 by 0.30 eV where the host is grown poorest in C, the site of C1 to that of Ni1 by 0.25 eV where it is poorest in Ni, and the site of C1 to that of Ni1 by 0.38 eV where it is poorest in Ca. At saturation the heat on C1 is 1.99 eV, with chemical potentials, counted from the elements at 0 K, of −1.63 eV for Si and −0.47 eV for C, in equilibrium with elemental Ca, solid Ca₂C₃ from our own calculations and solid CaNi₂Si from the Materials Project. That heat depends on how stable solid Ca₂C₃ really is, for which only a predicted structure was used. The higher the heat at saturation, the less dissolves.", "With the Si on C1, relaxing moves the nearest atoms: 4 Ni by between 0.05 Å inwards and 0.48 Å outwards. The Si ends 0.66 Å off the site, and as nearest neighbours has 4 Ni at 2.08 to 2.37 Å. By the cell's stress and the host's bulk modulus, each atom of Si would swell the crystal by 11.2 Å³, or 72% of a mean atom's volume. For the fixed cell's strain, 0.03 eV has been taken off its energy there. For a large misfit, larger cells changed the heats by up to 0.2 eV in our three tests, and may change them by more. One Ca lies 6.7 Å away, about as far as the supercell reaches, yet its bond to one Ni, which is 4.2 Å from the defect, goes from 2.91 to 2.69 Å. So the distortion may be that of the defect and its copies together, and a lone one's may differ. This state has no moments, and no run started with one on the solute.", "On Ni1 the Si would change the volume by +2.0 Å³, ends 0.59 Å off the site, and has 2 C at 1.90 Å. On C2 it would change the volume by +14.4 Å³, and has 1 C at 1.73 Å. On Ni2 it would change the volume by +3.2 Å³, and has 2 C at 1.83 to 1.87 Å. On C3 it would change the volume by +10.2 Å³, ends 0.63 Å off the site, and has 2 C at 1.75 to 2.08 Å. On Ca1 it would change the volume by +1.9 Å³, ends 0.99 Å off the site, and has 1 C at 1.86 Å.", "No site between the atoms was calculated. Each cell was relaxed again after the Si had been pushed 0.3 Å off its place, so that no symmetry could hold it. That lowered the cell's energy by 0.70 eV for the lone Si on C1 and 0.14 eV for the lone Si on Ni1, and the results above are for those forms. A lower form may still have been missed. Zero-point motion and the entropy of vibrations are left out."]}, "run_times": {"this_property": ["Choice of a supercell: 2 s on 16 vCPUs (Intel Xeon).", "r²SCAN single point, 21 runs: from 11 s (12 atoms, 810 k-points) to 8.7 min (60 atoms, 162 k-points) on 16 vCPUs, summing to 55 min.", "r²SCAN relaxation in a fixed cell, 23 runs (60 atoms, 3×3×3 k-mesh): from 22 s (4 steps) to 3.4 min (7 steps) on 16 vCPUs, summing to 43 min.", "Together these used 26 vCPU-hours.", "Its runs, timed or not, include those on the perfect crystal, but not any shared ones behind its elements' energies and its competing phases."]}}